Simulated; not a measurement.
{"material": "amorphous Zr₃₅La₁₃Te₅₂ oxide", "family": "optical oxide films and glasses", "design": {"base": "Te", "second": "Zr", "second_percent": 35, "third": "La", "third_percent": 13, "fourth": null, "fourth_percent": 0}, "nominal_atomic_percent": {"La": 4.43, "O": 65.93, "Te": 17.72, "Zr": 11.93}, "method": "One cell of this glass, which learned potentials quenched from the melt and DFT then relaxed. One cell's values scatter about the glass's. Springs kept the hot anions from pairing. So fast a quench leaves more disorder than a real glass has, and the composition may really crystallise or unmix. VASP then calculated the cells in r²SCAN+rVV10 at one k-point, without spin. A cell counts as relaxed if no force is over 0.15 eV/Å. A learned potential proposes how the ions follow a strain or a field, and directions in which it slides are pinned. That can leave one cell's modulus a fifth too high. The moduli are Voigt's averages, an upper bound. Neighbours are counted within 1.32 times the cation's usual distance to its three nearest anions, and their means are over the cations. The mean bond length averages each kind of bond's median. The formation energy is from the elements' crystals and molecules, whose runs had their own cutoff and k-meshes, with no correction. The electrons' responses are plain r²SCAN's. The spectrum is of independent electrons on a finer mesh, with the empty bands raised by HSE06's shift. Tauc's line is fitted where α is 30,000 to 200,000 per cm, and no gap is given where it ends well below the cells' lowest transitions. The index is at 633 nm, from ε∞ in a finite field, with that spectrum's dispersion.", "check_against_measurements": {"summary": "Against measurements on dense films and bulk glasses of oxides and oxynitrides, this method's mean error, and its root-mean-square error in a change, were: density 1% low and 5% (45 cases); Young's modulus 18% low and 21% (29 cases); index 1% high and 3% (34 cases); dielectric constant κ 3% low and 37% (76 cases); Tauc gap 13% low and 23% (31 cases, and 1 with no value). Over amorphous materials of all sorts, they were 1% high and 2% for 50 bond lengths, and 1% high and 13% for 53 coordination numbers. No formation energy or thermal conductivity was compared.", "properties": {"density": {"bar": "met", "least_change_taken_as_resolved": "12%"}, "Young's modulus": {"bar": "missed, with an error in a change of 21% (23% among films), against a bar of 11% and 64% for predicting no change", "least_change_taken_as_resolved": "26%"}, "refractive index": {"bar": "missed, with an error in a change of 4.1% among films, against a bar of 3.5% and 19% for predicting no change", "least_change_taken_as_resolved": "7%"}, "dielectric constant κ": {"bar": "missed, with an error in a change of 37% (45% among films), against a bar of 15% and 90% for predicting no change", "least_change_taken_as_resolved": "57%"}, "Tauc gap": {"bar": "missed, with an error in a change of 23%, against a bar of 9% and 39% for predicting no change", "least_change_taken_as_resolved": "26%"}, "mean bond length": {"bar": "missed, with an error in a change of 2.7% among films, against a bar of 2% and 22% for predicting no change", "least_change_taken_as_resolved": "4%"}, "mean coordination number": {"bar": "missed, with an error in a change of 13% (15% among films), against a bar of 10% and 69% for predicting no change", "least_change_taken_as_resolved": "17%"}}}, "known_limit": "In the comparison with measurements, five of nine films with much La or Zr had a calculated κ of 1.6 to 1.8 times the measured one, though two of LaLuO₃ had a third too little. So a rise in κ that comes from adding either may not be real.", "atoms_in_the_cell": {"La": 4, "O": 66, "Te": 18, "Zr": 12}, "density_g_per_cm3": 5.562, "youngs_modulus_gpa": 78.809, "mean_coordination": 5.294, "mean_bond_length_angstrom": 2.138, "formation_energy_ev_per_atom": -2.305, "static_dielectric_constant": 18.65, "refractive_index": 2.181, "tauc_gap_ev": 2.81, "bulk_modulus_gpa": 59.29, "shear_modulus_gpa": 30.822, "electronic_dielectric_constant": 4.467, "hse06_gap_between_levels_at_gamma_ev": 2.281, "failures": [], "structure_from_the_learned_potential": {"cubic_cell_side_angstrom": 11.432, "positions_angstrom": {"La": [[2.535, 7.198, 1.981], [6.222, 10.174, 0.732], [6.14, 6.3, 1.564], [9.565, 0.6, 0.762]], "O": [[6.22, 2.13, 3.79], [5.882, 6.629, 5.979], [0.431, 0.866, 0.401], [6.479, 9.438, 6.581], [0.831, 1.284, 5.724], [9.271, 1.581, 2.948], [1.423, 5.147, 1.701], [8.059, 7.163, 8.472], [4.516, 2.309, 1.431], [8.116, 5.188, 6.384], [7.543, 6.023, 3.715], [2.769, 6.154, 10.986], [5.472, 7.326, 8.448], [10.696, 4.58, 6.546], [10.61, 5.2, 11.393], [6.776, 11.319, 8.343], [7.6, 8.649, 10.759], [4.025, 5.375, 1.788], [10.218, 10.801, 4.141], [0.799, 9.303, 5.471], [5.364, 9.55, 9.786], [9.566, 4.903, 8.922], [1.53, 6.263, 4.34], [2.6, 0.949, 10.725], [8.219, 10.418, 2.102], [0.695, 7.682, 10.669], [1.589, 3.519, 10.619], [10.213, 2.543, 10.331], [2.64, 9.316, 3.492], [6.502, 3.96, 1.234], [0.128, 3.352, 3.696], [2.134, 0.641, 8.358], [8.939, 9.742, 8.456], [0.027, 7.145, 7.868], [11.155, 8.156, 2.963], [5.245, 0.454, 11.054], [9.052, 3.325, 1.008], [2.046, 5.537, 6.791], [9.663, 1.984, 5.775], [4.91, 1.794, 8.853], [2.803, 7.106, 8.648], [4.687, 7.591, 3.409], [0.807, 0.382, 2.953], [8.554, 7.535, 1.601], [3.205, 7.934, 5.905], [10.245, 9.523, 0.255], [4.698, 4.599, 7.936], [10.798, 0.135, 9.586], [4.269, 10.84, 7.492], [4.596, 8.195, 0.708], [3.332, 2.41, 6.587], [7.58, 3.206, 10.114], [3.976, 5.128, 5.169], [8.123, 0.1, 10.469], [10.236, 5.402, 2.718], [1.44, 9.543, 1.194], [8.38, 8.689, 4.236], [5.588, 6.276, 10.652], [7.982, 5.69, 10.884], [2.848, 9.55, 10.204], [10.333, 7.021, 5.479], [0.219, 2.54, 7.999], [2.011, 2.587, 1.799], [7.195, 1.503, 1.286], [5.171, 11.115, 2.735], [4.43, 3.648, 10.567]], "Te": [[3.662, 3.189, 8.676], [0.862, 9.631, 10.831], [11.283, 4.084, 1.843], [9.223, 4.135, 10.664], [9.951, 3.039, 7.341], [4.166, 8.935, 4.558], [6.769, 5.772, 9.241], [5.925, 11.238, 6.685], [4.613, 1.432, 3.129], [6.697, 5.145, 5.171], [9.065, 0.172, 8.827], [2.441, 0.723, 6.458], [9.28, 7.883, 11.312], [2.171, 4.611, 5.092], [2.064, 0.745, 1.36], [7.715, 2.968, 2.474], [8.339, 10.518, 3.97], [1.367, 6.181, 9.62]], "Zr": [[10.898, 1.586, 4.223], [0.766, 1.848, 9.844], [6.002, 2.384, 11.198], [3.964, 11.292, 9.593], [0.583, 9.801, 3.557], [3.028, 4.032, 0.676], [0.871, 7.435, 6.01], [7.011, 9.003, 8.632], [4.202, 7.845, 10.205], [9.689, 6.231, 7.301], [4.101, 6.352, 6.973], [9.537, 7.08, 3.491]]}}, "structure_relaxed_by_dft": {"cubic_cell_side_angstrom": 11.431, "positions_angstrom": {"La": [[2.54, 7.197, 1.945], [6.147, 10.064, 0.7], [6.163, 6.309, 1.465], [9.638, 0.427, 0.926]], "O": [[6.41, 2.008, 3.709], [5.819, 6.789, 5.906], [0.458, 0.869, 0.461], [6.455, 9.736, 6.469], [1.036, 1.576, 5.719], [9.517, 1.948, 2.822], [1.467, 5.074, 1.724], [8.105, 7.149, 8.387], [4.58, 2.243, 1.498], [7.998, 5.236, 6.291], [7.533, 6.139, 3.648], [2.748, 5.89, 11.015], [5.546, 7.313, 8.384], [10.555, 4.422, 6.462], [10.8, 5.303, 11.191], [6.808, 11.079, 8.702], [7.496, 8.581, 10.741], [4.059, 5.336, 1.872], [10.196, 10.913, 3.854], [0.691, 9.343, 5.42], [5.187, 9.475, 9.727], [9.6, 4.729, 8.856], [1.537, 6.262, 4.318], [2.59, 1.047, 10.718], [8.015, 10.44, 2.247], [0.899, 7.536, 11.158], [1.483, 3.706, 10.537], [10.218, 2.585, 10.639], [2.66, 9.247, 3.498], [6.428, 3.976, 1.209], [0.306, 3.373, 3.715], [2.062, 0.66, 8.379], [8.947, 9.693, 8.582], [11.303, 7.215, 7.738], [11.184, 8.163, 2.879], [5.21, 0.406, 11.122], [8.993, 4.023, 1.078], [1.958, 5.548, 6.778], [9.731, 1.745, 5.762], [5.028, 1.825, 9.011], [2.955, 7.105, 8.583], [4.714, 7.575, 3.337], [0.96, 0.394, 3.034], [8.575, 7.464, 1.514], [3.169, 7.963, 5.884], [10.121, 9.501, 0.352], [4.725, 4.578, 7.923], [10.667, 0.154, 9.732], [4.323, 11.091, 7.524], [4.498, 8.068, 0.673], [3.546, 2.269, 6.688], [7.617, 3.19, 10.133], [3.956, 5.138, 5.202], [8.106, 0.09, 10.748], [10.384, 5.406, 2.794], [1.387, 9.737, 1.184], [8.53, 8.706, 4.338], [5.613, 6.245, 10.544], [8.05, 5.742, 10.736], [2.759, 9.566, 10.245], [10.349, 6.905, 5.377], [11.341, 2.426, 8.095], [2.023, 2.568, 1.732], [7.446, 1.678, 1.21], [5.131, 11.07, 2.65], [4.443, 3.637, 10.606]], "Te": [[3.746, 3.163, 8.682], [0.87, 9.409, 10.824], [11.342, 4.029, 1.955], [9.203, 4.155, 10.632], [9.736, 2.933, 7.258], [4.221, 8.882, 4.543], [6.798, 5.814, 9.102], [5.802, 0.13, 6.356], [4.716, 1.363, 3.226], [6.593, 5.306, 5.074], [8.754, 0.107, 8.978], [2.489, 0.683, 6.5], [9.219, 7.932, 11.217], [2.159, 4.636, 5.101], [2.137, 0.728, 1.293], [7.783, 3.106, 2.417], [8.334, 10.504, 4.078], [1.066, 5.59, 10.097]], "Zr": [[11.04, 1.577, 4.234], [0.593, 1.64, 9.829], [6.015, 2.343, 11.192], [4.02, 11.279, 9.579], [0.636, 9.799, 3.498], [3.164, 4.005, 0.77], [0.845, 7.464, 6.017], [6.915, 9.099, 8.446], [4.137, 7.733, 10.086], [9.681, 6.189, 7.21], [4.025, 6.393, 7.027], [9.578, 7.085, 3.422]]}}, "run_times": ["melt and quench on the learned potential PET-MAD-S 1.6 (with VASP's single points, to correct its pressure), 6 runs (100 to 102 atoms): 8,933 to 12,044 s each on 4 vCPUs (AMD EPYC).", "r²SCAN+rVV10 relaxation in VASP, 6 runs (100 to 102 atoms): 805 to 3,551 s each on 16 vCPUs (AMD EPYC, Intel Xeon).", "r²SCAN response to a field in VASP, 4 runs (100 to 102 atoms): 2,483 to 4,905 s each on 16 vCPUs (AMD EPYC).", "r²SCAN+rVV10 force constants in VASP, 4 runs (100 to 102 atoms): 593 to 1,032 s each on 16 vCPUs (AMD EPYC, Intel Xeon).", "r²SCAN+rVV10 elastic constants in VASP, 6 runs (100 to 102 atoms): 887 to 2,652 s each on 16 vCPUs (AMD EPYC, Intel Xeon).", "HSE06 levels in VASP, 4 runs (100 to 102 atoms): 244 to 577 s each on 16 vCPUs (AMD EPYC, Intel Xeon).", "r²SCAN optical spectrum in VASP, 4 runs (100 to 102 atoms): 713 to 2,028 s each on 16 vCPUs (AMD EPYC, Intel Xeon)."]}